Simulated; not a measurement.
{"formula": "Ti2Te3", "space_group": "P2_1/m", "property": "magnetic ground state among collinear orders", "method": {"name": "r²SCAN+rVV10", "program": "dft", "known_error": "On metals with no moment on V to Ni or in an f shell in our tests, it told rightly whether a magnet has a net moment or is an antiferromagnet in 4 of 7, gave moments to 7 of 18 that have no magnetic order, and made weak magnets' moments several times too large. Its competing phases and elements may have used one too. Put on one zero, their energies agreed within 0.13 meV per atom in nine of ten, but about one magnetic run in fifty ended in another state."}, "notes": ["The moments are spins alone, and a site's is that within a sphere whose radius is about 0.4 of its atom's shortest bond.", "A label such as Ti1 counts that element's sites, in the structure's order.", "The values with spin–orbit coupling rest on a further run, with no atom moved and the spins started along c. All the others leave it out.", "The polarisation is averaged over about 0.1 eV.", "r²SCAN+rVV10 can give a metal moments that are too large, or that the real one lacks, and can choose the wrong order."], "caution": "Some of these results are doubtful; see the notes after them.", "values": {"magnetic_order": "ferromagnetic", "kind_of_order_is_decided_in_this_method": false, "net_moment_μB_per_formula_unit": 1.99, "magnetisation_T": 0.18, "site_moments_μB": {"Ti1": 0.78, "Ti2": 0.96, "Te1": -0.07, "Te2": -0.07, "Te3": -0.07}, "spin_polarisation_at_fermi_level_percent": 86, "with_spin_orbit": {"sizes_of_spin_moments_μB": {"Ti": {"from": 0.78, "to": 0.95}}, "net_spin_moment_μB_per_formula_unit": 2.0}, "without_it_on_the_same_k_points": {"sizes_of_spin_moments_μB": {"Ti": {"from": 0.78, "to": 0.95}}, "net_spin_moment_μB_per_formula_unit": 1.98}, "list_of_orders": [{"order": "parallel spins", "energy_meV_per_magnetic_atom": 0}, {"order": "spins opposed in all of the Ti1–Ti2 pairs at 3.40 Å, none of the Ti1–Ti1 pairs at 3.54 Å and all of the Ti2–Ti2 pairs at 4.59 Å", "energy_meV_per_magnetic_atom": 3.6}, {"order": "spins opposed in all of the Ti1–Ti2 pairs at 3.40 Å, none of the Ti1–Ti1 pairs at 3.54 Å and none of the Ti2–Ti2 pairs at 4.59 Å", "energy_meV_per_magnetic_atom": 4.5}]}, "structure": {"cell": {"a": 7.032, "b": 3.835, "c": 9.749, "beta": 103.41}, "sites": [["Ti", "2e", 0.1207, 0.25, 0.1475], ["Ti", "2e", 0.2973, 0.25, 0.5034], ["Te", "2e", 0.5214, 0.25, 0.3092], ["Te", "2e", 0.7428, 0.25, 0.0073], ["Te", "2e", 0.9709, 0.25, 0.6559]], "relaxed_in": "r²SCAN+rVV10", "starting_structure": "a calculated one from the Open Quantum Materials Database"}, "ground_state": {"method": "r²SCAN+rVV10", "program": "dft", "energy_above_hull_meV_per_atom": 0}, "notes_on_the_results": {"notes": ["By their coarse meshes of k-points, the list's energies can be several meV off.", "The magnetic order is undecided, since the lowest states are too close to rank with confidence. One of them has opposed spins and no net moment, and the values are for another.", "This is the lowest state found from 27 collinear starts. The list's distances and energies, per Ti, are from rougher runs with fewer k-points, on the structure relaxed from parallel spins. With the two compared states relaxed and with the full k-points, the best other state lies 0.2 meV per Ti higher. The list leaves out further states, from +7.9 up."]}}